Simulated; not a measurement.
{"formula": "La8CoMn7O24", "space_group": "Pm-3m", "property": "Bader charges", "method": {"name": "r²SCAN+U (U = 2.3 eV on Co and 1.7 eV on Mn), with Bader's analysis of the density", "program": "our DFT code", "known_error": "In our tests on over 100 crystals, our DFT code's and VASP's mean charges of an element differed by 0.01 e in the median, and by about 0.3 e at most, in perchlorates, where our DFT code's match a calculation with all the electrons."}, "notes": ["A Bader charge is not an oxidation state: in a salt it's usually smaller, and in an alloy it also counts how the atoms share the space.", "Our own script averages the atoms' charges, and gives any maximum of the density on a bond between two like atoms of a non-metal or metalloid to those atoms.", "Electrons between the atoms, as in an electride, count as an atom's unless the density has a maximum there.", "The remaining notes are on the crystal's structure and ground state.", "r²SCAN+U can choose the wrong magnetic order, or give one to a crystal that really has none."], "caution": "The crystal's structure or ground state is in some doubt; see the notes after the results.", "values": {"mean_charges_e": {"La": 2.17, "Co": 1.37, "Mn": 1.82, "O": -1.31}, "mean_basin_volumes_Å3": {"La": 17.7, "Co": 7.2, "Mn": 6.9, "O": 11.4}}, "structure": {"cell": {"a": 7.779}, "sites": [["La", "8g", 0.2468, 0.2468, 0.2468], ["Co", "1a", 0, 0, 0], ["Mn", "1b", 0.5, 0.5, 0.5], ["Mn", "3c", 0, 0.5, 0.5], ["Mn", "3d", 0.5, 0, 0], ["O", "6e", 0.2476, 0, 0], ["O", "6f", 0.2489, 0.5, 0.5], ["O", "12h", 0.25, 0.5, 0]], "relaxed_in": "r²SCAN+U (U = 2.3 eV on Co and 1.7 eV on Mn)", "starting_structure": "a calculated one from the Open Quantum Materials Database"}, "ground_state": {"method": "r²SCAN+U", "program": "our DFT code", "energy_above_hull_meV_per_atom": 55, "magnetic_order": "ferromagnetic", "kind_of_order_is_decided_in_this_method": false}, "notes_on_the_results": {"notes": ["The remaining notes are on the crystal's structure and ground state.", "The Co and Mn ions lie on a symmetry axis and, by a rough count from the net moment, may have their d level partly filled, and no run started from a Jahn–Teller distortion that alternates from ion to ion. So r²SCAN+U could have missed a gap that needs such a distortion, or an order of the orbitals or charges.", "The crystal comes out as a metal with its U, which suits insulators: a U favours moments, and an order of charges or orbitals that would open a gap can be missed."]}, "run_times": {"this_property": ["Our DFT code, r²SCAN+U single point with Bader charges (40 atoms, 256 k-points, spin-polarised): 1.9 min on 16 vCPUs (Intel Xeon)."]}}